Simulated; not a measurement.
{"formula": "CuPO3", "space_group": "R-3", "property": "electric field gradients and quadrupole couplings", "method": {"name": "r²SCAN", "program": "dft", "known_error": "In our tests on 74 crystals, 83 quadrupole couplings of various elements lay typically 10% from the measured ones, and within 25% four times in five, though small ones can be far off."}, "notes": ["The gradients are for atoms at rest. Vzz is the tensor's principal value of largest size. A coupling is the size of eQVzz/h, for the isotope's tabulated quadrupole moment Q (Stone, IAEA, INDC(NDS)-0833, 2021). A site's number counts its element's sites in the structure's order.", "The remaining notes are on the crystal's structure and ground state.", "r²SCAN binds monovalent Cu in oxides too weakly against divalent Cu and the metal, by about 0.1 eV for each Cu atom in our test against measurement. So it makes Cu₂O unstable against CuO and Cu, though the real one is stable.", "r²SCAN puts Cu's and Ag's filled d levels too high, so such a compound's gap is typically 0.8 to 1.5 eV too narrow, and can close."], "structure": {"cell": {"a": 16.677, "c": 5.736}, "sites": [["Cu", "18f", 0.0237, 0.4109, 0.0196], ["P", "18f", 0.0514, 0.8511, 0.9883], ["O", "18f", 0.0404, 0.8002, 0.7665], ["O", "18f", 0.0422, 0.1541, 0.9279], ["O", "18f", 0.0718, 0.5746, 0.8629]], "relaxed_in": "r²SCAN", "starting_structure": "a calculated one from the Alexandria database"}, "values": {"sites": {"Cu": {"Vzz_1e21_V_per_m2": -6.94, "asymmetry": 0.44, "Vzz_axis": "towards a neighbouring O", "isotope": "63Cu", "quadrupole_coupling_size_MHz": 36.9, "highest_NQR_line_MHz": 19.0}, "P": {"Vzz_1e21_V_per_m2": -6.83, "asymmetry": 0.58}, "O1": {"Vzz_1e21_V_per_m2": 9.55, "asymmetry": 0.36, "isotope": "17O", "quadrupole_coupling_size_MHz": 5.91, "highest_NQR_line_MHz": 1.73}, "O2": {"Vzz_1e21_V_per_m2": 14.5, "asymmetry": 0.25, "isotope": "17O", "quadrupole_coupling_size_MHz": 9.01, "highest_NQR_line_MHz": 2.67}, "O3": {"Vzz_1e21_V_per_m2": 9.01, "asymmetry": 0.53, "isotope": "17O", "quadrupole_coupling_size_MHz": 5.57, "highest_NQR_line_MHz": 1.59}}}, "ground_state": {"method": "r²SCAN", "program": "dft", "energy_above_hull_meV_per_atom": 73, "magnetic_order": "none"}, "notes_on_the_results": {"notes": ["By Löwdin's projections, Cu's d orbitals hold 9.71 electrons, and dxy + dx²−y² − (dxz + dyz)/2 − dz² is +0.25, with z along the axis of Vzz. These counts move charge from anions to cations, so they compare only between sites with like neighbours, and to about 0.03 electron. A positive imbalance makes Vzz more positive, but uneven p orbitals, which aren't counted, often outweigh it."]}, "run_times": {"this_property": ["r²SCAN single point with electric field gradients (30 atoms, 112 k-points): 13 s on 16 vCPUs (AMD EPYC).", "r²SCAN single point (30 atoms, 112 k-points): 16 s on 16 vCPUs (AMD EPYC).", "Together these used 7.7 vCPU-minutes."]}}